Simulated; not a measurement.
{"formula": "CaTi2O5", "space_group": "Pbam", "property": "point defect", "of": {"defect": "La on Ca's site"}, "method": {"name": "HSE06 supercell at one k-point, with the atoms held where r²SCAN left them after a search in PBEsol, and corrected for its size", "program": "VASP 6.6.1, with our DFT code for the band gap and the permittivities, and pydefect 0.10.1 for the correction"}, "notes": ["Charges from +1 to −1 were calculated, in a supercell of 64 atoms whose images lie 9.6 Å apart. There, at one mean-value k-point, away from Γ, VASP relaxed ten defect structures with PBEsol, and then, with r²SCAN, the best at each charge that the defect held. A relaxation stops, often at its first step in the second functional, once it is predicted to gain under 4 meV more in the first or 8 meV in the second, and that gain is counted. One that runs out of steps may have up to 50 meV left. The size correction (after Kumagai and Oba) uses a static permittivity of 15 to 44 by axis.", "Only the nearest neighbours are listed, so longer bonds may be left out.", "In such a compound of Ti, HSE06's gap may be too wide as well as too narrow, and the levels' depths err with it.", "The remaining notes are on the crystal's structure and ground state.", "In a wide-gap oxide of Ti, V, Nb, Ta, Mo or W, the gap in r²SCAN is typically 0 to 15% below the measured edge of absorption, by our tests."], "caution": "Some of these results are doubtful; see the notes after them.", "values": {"host_band_gap_eV": 4.29, "stable_charges": [1, 0], "further_charges_may_be_stable": true, "transition_levels": [{"charges": "+1/0", "above_valence_band_eV": 3.79, "below_conduction_band_eV": 0.5}]}, "structure": {"cell": {"a": 7.559, "b": 8.531, "c": 5.854}, "sites": [["Ca", "4g", 0.1362, 0.3353, 0], ["Ti", "4e", 0, 0, 0.2407], ["Ti", "4h", 0.1152, 0.6424, 0.5], ["O", "4f", 0, 0.5, 0.2871], ["O", "4g", 0.1566, 0.0564, 0], ["O", "4h", 0.1585, 0.0742, 0.5], ["O", "8i", 0.1046, 0.7946, 0.2606]], "relaxed_in": "r²SCAN", "starting_structure": "a guess, made by putting other elements into another crystal's structure, and relaxing or resizing it with learned potentials"}, "ground_state": {"method": "r²SCAN", "program": "our DFT code", "energy_above_hull_meV_per_atom": 0, "magnetic_order": "none"}, "notes_on_the_results": {"notes": ["VASP then ran HSE06 on two of the defect's structures and on the perfect cell, with the atoms held. Those are the states that were stable in r²SCAN or might become so, with any other spin that lay lowest in PBEsol but that neither of the two could hold, and the hybrid hasn't tested any other charge. The valence-band top is the perfect cell's highest level, moved by r²SCAN's step from its k-point to the true top, and the gap of 4.3 eV is HSE06's by our DFT code.", "As the Fermi level rises through the gap, the defect's charge goes from +1 to 0. (+1/0) lies 3.79 eV above the valence-band top and 0.50 eV below the conduction-band bottom. No negative state was found to be stable in the gap (but no starting structure put a second electron into the first one's distortion).", "Counting from the valence-band top, the study from r²SCAN's energies, in the same gap, has (+1/0) at 3.69 eV. That study's energy at a charge of 0 isn't plain r²SCAN's, whose self-interaction tends to spread a carrier. The trapped electron's energy is taken from its orbital, as calculated in the same structure without that carrier.", "At a charge of +1, it has 8 O at 2.42 to 2.56 Å, where Ca had 8 O at 2.38 to 2.62 Å. At a charge of 0, with one unpaired electron and 55% of the atoms' spin on one Ti, it has 8 O at 2.43 to 2.58 Å, where Ca had 8 O at 2.38 to 2.62 Å.", "At a charge of 0 a carrier has a wide orbital, which in so small a cell gains up to 0.17 eV too much by exchange with itself, so it may be bound that much less. With self-interaction taken out, the study in r²SCAN traps an electron 0.60 eV from the conduction-band bottom, at a charge of 0. Methods can differ by half an eV or more on such a carrier, even on one structure.", "Where La has a partly filled d or f shell, its levels are less sure, since its structures and spins come from semilocal functionals, and a hybrid too can misplace such a shell. At a charge of −1 the extra electrons spread widely from each of the search's usual starting structures that settled in PBEsol, whose conduction band lies too low. So four distorted starting structures were relaxed again at a k-point where that band lies 0.25 eV higher. None gave a settled structure with those electrons localised in the gap. A DX centre isn't ruled out."], "on_the_method": {"known_error": "Twenty donors' levels were 0.13 eV from measured ones on average, but the eight deeper than 0.1 eV were 0.3 off and the worst 1.2."}}, "run_times": {"this_property": ["Our DFT code, r²SCAN single point (32 atoms, 24 k-points): 18 s on 4 vCPUs (AMD EPYC).", "Our DFT code, HSE06 single point with band energies (32 atoms, 16 k-points, bands at 4 k-points): 3.1 min on 16 vCPUs (AMD EPYC).", "Our DFT code, r²SCAN single point with band energies (32 atoms, 54 k-points, bands at 4 k-points): 24 s on 4 vCPUs (AMD EPYC).", "Our DFT code, r²SCAN DFPT Γ-point phonons, permittivity and Born charges with their ground state (32 atoms, 24 k-points, further k-points of its own for the field's response): 92 s on 16 vCPUs (AMD EPYC).", "pydefect, finite-size charge corrections, 18 runs: 2 to 3 s each on 4 vCPUs, summing to 45 s.", "Its runs, timed or not, include those on the perfect crystal, and the semilocal search for the defect's structures."]}}